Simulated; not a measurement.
{"formula": "RhPt", "space_group": "P4/mmm", "property": "Bader charges", "method": {"name": "r²SCAN, with Bader's analysis of the density", "program": "our DFT code", "known_error": "In our tests on over 100 crystals, our DFT code's and VASP's mean charges of an element differed by 0.01 e in the median, and by about 0.3 e at most, in perchlorates, where our DFT code's match a calculation with all the electrons."}, "notes": ["A Bader charge is not an oxidation state: in a salt it's usually smaller, and in an alloy it also counts how the atoms share the space.", "Our own script averages the atoms' charges, and gives any maximum of the density on a bond between two like atoms of a non-metal or metalloid to those atoms.", "Electrons between the atoms, as in an electride, count as an atom's unless the density has a maximum there.", "The values leave out spin–orbit coupling."], "structure": {"cell": {"a": 2.739, "c": 3.863}, "sites": [["Rh", "1a", 0, 0, 0], ["Pt", "1d", 0.5, 0.5, 0.5]], "relaxed_in": "r²SCAN", "starting_structure": "a calculated one from the Alexandria database"}, "values": {"mean_charges_e": {"Rh": 0.19, "Pt": -0.19}, "mean_basin_volumes_Å3": {"Rh": 13.5, "Pt": 15.5}}, "ground_state": {"method": "r²SCAN", "program": "our DFT code", "energy_above_hull_meV_per_atom": 10, "magnetic_order": "none"}, "notes_on_the_results": {"notes": ["The remaining notes are on the crystal's structure and ground state.", "The crystal lies 10 meV per atom above another structure of this formula, one from Alexandria in space group I4_1/amd."]}, "run_times": {"this_property": ["Our DFT code, r²SCAN single point with Bader charges (2 atoms, 6,936 k-points): 10 s on 4 vCPUs (AMD EPYC)."]}}